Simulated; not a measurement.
{"property": "capture of carriers at a defect's level", "host": "α-quartz SiO₂", "formula": "SiO2", "space_group": "P3_221", "defect": "C on a site of Si next to a vacancy of O", "symbol": "C_Si–v_O", "level": "(0/-1)", "method": "Every value is calculated by DFT, and not measured, in our plane-wave PAW DFT code. Each is under its method's name: the screened hybrid HSE06; DD-r²SCAN, which is r²SCAN with a share of 1/ε∞ = 0.417 of unscreened exact exchange; the middle-range hybrid HISS; or plain r²SCAN, whose gap is too narrow. The cell has 144 sites, on r²SCAN's lattice, with one mean-value k-point and smooth cutoffs centred on 510 eV (HSE06 and HISS) and 540 eV (DD-r²SCAN and r²SCAN). Each charge's start came from a search of many sites, shapes and spins in r²SCAN and HSE06, on an earlier build. HSE06 relaxed those starts. To find two states that a downhill path joins, one charge's structure is then given the other charge and relaxed. Each method relaxed both states at those spins, and followed each along the line through the minima, with closed shells kept unpolarised. Lower electronic states were searched for at both minima's structures, and not at the other points. The points take a looser SCF tolerance than the default, which moved a test's energy by under 0.2 meV. Where the carrier leaves its orbital on the defect, the difference of the two curves is extended as a straight line. Levels have Kumagai and Oba's correction (Phys. Rev. B 89, 195205), and count from that method's own band edges. The ions beyond the cell are added, as a second vibration that a point charge displaces, to the relaxation energies, Huang–Rhys factors, light, barriers and cross-sections. Cross-sections follow Alkauskas, Yan and Van de Walle (Phys. Rev. B 90, 075202), on each method's anharmonic curves. All take HSE06's electron–phonon coupling with the bands within 26 meV of the edge, uncorrected for the cell's charge, and a point charge's Sommerfeld factor at HSE06's harmonic mean mass. That analysis is by our own code. There is no spin–orbit coupling, dispersion term, vibrational entropy or narrowing of the gap by vibrations.", "lab_check": {"result": "This kind missed most of the marks that were set before it was compared with measurements. Only its levels passed. The figures are HSE06's, mostly for Si, Ge and GaN, and no gate oxide or silicon nitride was checked.", "levels": "Passed in HSE06 and DD-r²SCAN, and missed in the other two. 55 of 57 were found, and missed by 0.13 eV on average (10% of the gap), and by up to 0.67. DD-r²SCAN's missed by 0.13, HISS's by 0.18 and r²SCAN's by 0.28. Differences within a host missed by 0.14 eV, which is 90% of their mean size, though those over 0.2 eV had the right sign in 93% of pairs. The only three in oxides (Ga₂O₃ and ZnO) were all about 0.4 eV too shallow (34 to 71% of their depth). HSE06's gaps of GaN and AlN are 8% too narrow, and the other hybrids' 5 to 16% too wide. Oxides' gaps may be further off.", "relaxation_energies": "Missed. 20 were too large by 0.17 eV on average (53% of the measured mean), as an offset and not a factor, and the other hybrids' were larger still. In GaN about 0.07 eV of that comes from how the measured ones are defined. Changes within a host were good to 28%, and those over 0.1 eV had the right sign in 96% of pairs. Ten phonon energies were 37% too low, largely as they leave out the ions beyond the cell.", "light": "Missed. All 16 energies were too low, by 0.45 eV on average (17%; DD-r²SCAN's missed by 12% and HISS's by 11%) and by up to 1.3 in ZnO, though changes over 0.2 eV within a host all had the right sign. Ten widths in GaN were within 11% on average, but their order was unreliable.", "cross_sections": "Missed badly. 30 of 44 got a value. The 16 that release under three times their relaxation energy were off by a median factor of 10, and by up to 10⁵. The other 14 were off by a median factor of about 6,000, and by up to 10¹⁰ or more, nearly all too low, as were all 7 at attractive centres.", "barriers": "Missed. The cross-sections' own had a value for only 11, which missed by 0.02 eV on average, or as much as their size. Of the 16 classical barriers on the curves, 8 were under 0.1 eV, and the rest were 0.12 to 2.3 eV. So a high barrier or a small cross-section here doesn't show that the real capture is slow."}, "known_error": "A random sample, of 69 levels of 25 defects, was repeated in HSE06 in a cell about twice as large, at one k-point. In gaps over 2 eV the levels moved by 0.3% of the gap on average, the relaxation energies by 1.5% of their mean and the barriers by 5% of theirs. In narrower gaps those were 1.3%, 7% and 27%, the last mostly in a few cases. Cross-sections typically moved under twofold, but at worst by over 10⁵ (in Ge). By the later, fuller set of those repeats, about one in nine distances between the minima, and one in seven Huang–Rhys factors, moved by 10% or more. Searching 26 crossings in all coordinates changed their barriers by about 20% of their mean, and lowered 5 by over 0.1 eV. In a small cell, VASP's HSE06 repeated 172 sums of the two relaxation energies to 0.3% of their mean in the wider gaps, and to 0.5% in the narrower. In one more it ended in another electronic state, and was 55% higher. A barrier that rests on an extended curve is rough. Searching 61 defects again, with three times the random moves, found a lower state at 7 of their 183 stable charges (4%).", "definitions": "Q is the mass-weighted distance along the straight line from the higher charge's minimum (x = 0) to the lower's (x = 1). A charge's relaxation energy is its energy at the other's structure above its own minimum. Its phonon energy is from the cell's curvature along Q about that minimum, and its Huang–Rhys factor counts the phonons in its relaxation. A barrier on the curves is the least classical energy at which the two states meet, with the carrier at its band's edge. Tunnelling or a crossing off the line can make a real activation energy far lower, and a repulsive centre's field adds to it. Marcus's is (released − λ)²/4λ, for the mean relaxation energy λ, where the two are within twofold. A capture is inverted if it releases more than the final charge's relaxation energy. Light's energies are vertical ones, between the level and that band's edge. They're given where they lie in the gap and both charges keep the carrier on the defect, and don't show that it glows. A width is at half height, for a Gaussian. It takes one vibration along the line for all those in the cell, and so is narrower than they would give wherever soft and stiff ones both take part. A cross-section is for direct capture by many phonons alone, into one final structure, and is the coefficient over √(3kT/m), with the density-of-states mass. It leaves out capture through excited or hydrogen-like states, other vibrations, Auger capture and light, so a real one can be far larger. The carrier is taken to be in its band, though many oxides trap holes by themselves. A host's atom between the sites, with an empty site beside it, has sometimes just swung aside by about 1 Å, with its bonds whole. A small v is a vacancy.", "notes_with_values_in_HSE06_unless_they_name_another_method": ["Some of these results are doubtful; see the notes after them."], "band_gap_eV": {"HSE06": 7.82, "DD-r²SCAN": 10.58, "HISS": 8.97, "r²SCAN": 6.61}, "level_above_valence_band_eV": {"HSE06": 5.2, "DD-r²SCAN": 6.78, "HISS": 5.84, "r²SCAN": 4.28}, "distance_between_the_minima_u½Å": {"HSE06": 3.04, "DD-r²SCAN": 2.89, "HISS": 2.98, "r²SCAN": 3.1}, "longest_move_of_an_atom_Å": {"HSE06": 0.32, "DD-r²SCAN": 0.29, "HISS": 0.3, "r²SCAN": 0.33}, "part_of_each_relaxation_energy_from_ions_beyond_the_cell_eV": 0.33, "states": [{"charge": 0, "net_spin_μB": 0, "structure_in_HSE06": "One C lies between the sites, with 2 O at 1.25 to 1.30 Å and 1 Si at 2.00 Å. A 4-fold site of Si is empty, 1.07 Å from the C. A 2-fold site of O is empty, 1.25 Å from the C. The two empty sites are 1.61 Å apart. Of the host's other atoms, these have drawn together: O–Si from 3.53 to 1.84 Å.", "relaxation_energy_eV": {"HSE06": 1.58, "DD-r²SCAN": 1.69, "HISS": 1.66, "r²SCAN": 1.53}, "phonon_energy_meV": {"HSE06": 31, "DD-r²SCAN": 35, "HISS": 33, "r²SCAN": 30}, "Huang_Rhys_factor": {"HSE06": 43.0, "DD-r²SCAN": 42.0, "HISS": 43.0, "r²SCAN": 42.0}}, {"charge": -1, "net_spin_μB": 1, "structure_in_HSE06": "One C lies 0.99 Å from a 4-fold site of Si, with 2 O at 1.34 to 1.38 Å and 1 Si at 1.88 Å. A 2-fold site of O is empty, 1.23 Å from the C. Of the host's other atoms, these have drawn together: O–Si from 3.53 to 1.88 Å.", "relaxation_energy_eV": {"HSE06": 1.67, "DD-r²SCAN": 1.77, "HISS": 1.75, "r²SCAN": 1.63}, "phonon_energy_meV": {"HSE06": 38, "DD-r²SCAN": 41, "HISS": 39, "r²SCAN": 36}, "Huang_Rhys_factor": {"HSE06": 38.0, "DD-r²SCAN": 38.0, "HISS": 39.0, "r²SCAN": 38.0}}], "electron_capture": {"reaction": "C_Si–v_O(0) + e⁻ → C_Si–v_O(-1)", "centre": "neutral", "energy_released_eV": {"HSE06": 2.62, "DD-r²SCAN": 3.8, "HISS": 3.14, "r²SCAN": 2.33}, "barrier_on_the_curves_eV": {"r²SCAN": 0.08}, "Marcus's_barrier_eV": {"HSE06": 0.15, "DD-r²SCAN": 0.62, "HISS": 0.3, "r²SCAN": 0.09}, "emitted_light_eV": {"HSE06": 0.95, "DD-r²SCAN": 2.03, "HISS": 1.39, "r²SCAN": 0.69}, "its_width_at_0_K_eV": {"HSE06": 0.67, "DD-r²SCAN": 0.71, "HISS": 0.7}, "absorbed_light_that_frees_the_carrier_eV": {"HSE06": 4.2, "DD-r²SCAN": 5.49, "HISS": 4.8, "r²SCAN": 3.85}, "direct_multiphonon_cross_section_at_300_K_cm²": {"HSE06": 1.1e-18, "DD-r²SCAN": 7.7e-23, "HISS": 4.6e-20, "r²SCAN": 5.1e-18}, "its_range_among_the_hybrids_in_decades": 4.2, "in_HSE06": {"coupling_eV_per_u½Å": 0.0016, "coupling_taken_at": "C_Si–v_O(-1)", "Sommerfeld_factor_at_300_K": 1.0, "coefficient_at_300_K_cm³_per_s": 1.9e-11, "cross_section_cm²": {"150 K": 7.5e-19, "450 K": 1.7e-18}, "its_activation_energy_near_300_K_eV": 0.02}}, "hole_capture": {"reaction": "C_Si–v_O(-1) + h⁺ → C_Si–v_O(0)", "centre": "attractive", "energy_released_eV": {"HSE06": 5.2, "DD-r²SCAN": 6.78, "HISS": 5.84, "r²SCAN": 4.28}, "barrier_on_the_curves_eV": {"HSE06": "over 2.5", "DD-r²SCAN": "over 2.5", "HISS": "over 2.5"}, "Marcus's_barrier_eV": {"HSE06": 1.97, "DD-r²SCAN": "over 2.5", "HISS": "over 2.5", "r²SCAN": 1.16}, "emitted_light_eV": {"HSE06": 3.62, "DD-r²SCAN": 5.09, "HISS": 4.17, "r²SCAN": 2.76}, "its_width_at_0_K_eV": {"HSE06": 0.68, "DD-r²SCAN": 0.71, "HISS": 0.7, "r²SCAN": 0.66}, "absorbed_light_that_frees_the_carrier_eV": {"HSE06": 6.87, "DD-r²SCAN": 8.55, "HISS": 7.58, "r²SCAN": 5.91}, "no_cross_section": "No usable electron–phonon coupling was obtained."}, "agreement_between_methods": {"the_level_lies": {"in the gap's upper half": "HSE06, DD-r²SCAN, HISS and r²SCAN"}, "the_lower_barrier_on_the_curves_is": {"the electron's": "HSE06, DD-r²SCAN, HISS and r²SCAN"}, "the_electron's_capture_is": {"inverted": "HSE06, DD-r²SCAN, HISS and r²SCAN"}, "the_hole's_capture_is": {"inverted": "HSE06, DD-r²SCAN, HISS and r²SCAN"}, "range_of_λ_among_the_hybrids_as_percent_of_its_mean": 6}, "atoms_in_HSE06": {"orbital_that_takes_the_carrier": "By Löwdin's projections at x = 0.5 and one k-point, which can make like atoms differ, it has 59% on C1 (mostly p), 16% on O1 (mostly p), 10% on O2 (mostly p) and 6% on Si1 (mostly p), and 0% on the half of the atoms that is furthest from the defect.", "bonds_and_near_distances_that_change_most_Å_from_0_to_-1": ["Si2–O1 1.827 → 1.690", "Si1–C1 2.004 → 1.878", "O1–C1 1.248 → 1.343", "O2–C1 1.302 → 1.380", "Si3–O2 1.711 → 1.638", "O4–Si2 1.775 → 1.821"], "shortest_distances_between_a_vacancy's_neighbours_Å": ["Si–C 2.00 → 1.88 (3.06 in the perfect crystal)"], "columns": "atom | place at x = 0, in Å from the defect's middle | move to x = 1, in Å | moments at x = 0 and 1, in μB | Bader charges likewise", "nearest_atoms": ["C1 | -0.09 -0.52 0.19 | -0.02 0.07 -0.05 | 0.00 0.56 | 1.14 0.47", "O1 | -1.11 -0.37 0.90 | -0.16 -0.26 -0.11 | 0.00 0.13 | -1.34 -1.41", "O2 | -0.23 -0.90 -1.05 | 0.07 0.14 -0.16 | 0.00 0.10 | -1.40 -1.43", "Si1 | 1.56 -0.27 1.30 | -0.15 0.05 -0.08 | 0.00 0.10 | 3.25 3.23", "O3 | -2.01 1.29 -0.53 | 0.03 0.07 0.04 | 0.00 0.01 | -1.65 -1.64", "Si2 | -2.80 0.31 0.80 | 0.08 -0.07 0.02 | 0.00 0.02 | 3.35 3.35", "Si3 | 0.51 -2.03 -2.10 | -0.04 0.06 -0.01 | 0.00 0.02 | 3.34 3.34", "O4 | -3.29 -1.04 1.84 | -0.10 -0.01 0.07 | 0.00 0.00 | -1.65 -1.65"]}, "curves_in_HSE06": {"columns": "x | Q in u½Å | the cell's energy in eV above its own minimum, of C_Si–v_O(0) | of C_Si–v_O(-1). Brackets mark a point that the curve leaves out, as one charge's electrons are changing their state there or before it, and a dash one that wasn't obtained.", "points": ["-1.66 | -5.05 | 2.614 | –", "-1.21 | -3.69 | 1.402 | (4.451)", "-0.77 | -2.35 | 0.583 | (3.420)", "-0.35 | -1.06 | 0.125 | 2.239", "0.00 | 0.00 | 0.000 | 1.334", "0.25 | 0.76 | 0.070 | 0.791", "0.50 | 1.52 | 0.292 | 0.367", "0.75 | 2.28 | 0.681 | 0.095", "1.00 | 3.04 | 1.247 | 0.000", "1.31 | 3.97 | 2.178 | 0.150", "1.61 | 4.90 | 3.353 | 0.603", "1.93 | 5.86 | 4.804 | 1.396", "2.27 | 6.90 | 6.573 | 2.589"]}, "host_crystal": {"primitive_cell_Å": ["4.9192 0.0000 0.0000", "-2.4596 4.2602 0.0000", "0.0000 0.0000 5.4160"], "supercell_matrix": [[-2, 1, 0], [-2, -3, 0], [2, 1, 2]], "nearest_image_Å": 13, "means_over_directions_in_r²SCAN": {"optical_permittivity": 2.4, "static_permittivity": 4.5, "mean_longitudinal_optical_phonon_meV": 124}, "masses_of_one_band_and_valley_in_HSE06": {"electron": {"density_of_states": 0.49, "harmonic_mean": 0.49}, "hole": {"density_of_states": 4.2, "harmonic_mean": 3.0}}}, "notes_on_the_results": {"notes_with_values_in_HSE06_unless_they_name_another_method": ["This C_Si–v_O(0) lies 1.47 eV above the lowest that was found at that charge, and so is metastable. The level between the two charges' lowest states is at 6.67 eV from the valence band's edge.", "In C_Si–v_O(0), C has left its site.", "A level that involves a strongly relaxed state can depend on the cell. "]}, "run_times": ["HSE06 relaxation and search for lower electronic states in our DFT code, 4 runs (143 atoms): 16 to 34 s each on one H100.", "HSE06 in our DFT code: both charges' relaxations, the points of both curves, and the searches for lower electronic states (143 atoms): 109 s on one H100.", "HSE06 relaxation of the perfect supercell, and band edges in the primitive cell, in our DFT code (144 atoms): 15 s on one H200.", "HSE06 electron–phonon couplings with the band edges in our DFT code (143 atoms): 114 s on one H100.", "DD-r²SCAN in our DFT code: both charges' relaxations, the points of both curves, and the searches for lower electronic states (143 atoms): 170 s on one H100.", "DD-r²SCAN relaxation of the perfect supercell, and band edges in the primitive cell, in our DFT code (144 atoms): 14 s on one H200.", "HISS in our DFT code: both charges' relaxations, the points of both curves, and the searches for lower electronic states (143 atoms): 156 s on one H100.", "HISS relaxation of the perfect supercell, and band edges in the primitive cell, in our DFT code (144 atoms): 24 s on one H200.", "r²SCAN in our DFT code: both charges' relaxations, the points of both curves, and the searches for lower electronic states (143 atoms): 548 s on 32 vCPUs (AMD EPYC 9755).", "r²SCAN relaxation of the perfect supercell, and band edges in the primitive cell, in our DFT code (144 atoms): 10 s on 32 vCPUs (AMD EPYC)."]}